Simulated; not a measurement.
{"formula": "Ba6SbB3S12", "space_group": "P2_1/c", "property": "relaxed structure and ground state", "method": {"name": "revPBE+D3", "program": "dft", "in_general": "The crystal is relaxed with density functional theory in a plane-wave PAW code, using revPBE+D3, with spin. That is revPBE, a GGA functional, with the D3(BJ) correction for dispersion forces. DFT starts from a learned potential's guess (PET-MAD or PET-OMat) where that lies near the starting structure, and from the starting structure too where the guess goes far. A few collinear magnetic orders are tried wherever a moment survives, and the relaxation keeps the starting symmetry unless such an order lowers it. All this is at 0 K, for perfectly ordered crystals, without zero-point energy, spin–orbit coupling or a Hubbard U."}, "structure": {"cell": {"a": 12.829, "b": 20.945, "c": 8.267, "beta": 101.36}, "sites": [["Ba", "4e", 0.0125, 0.1585, 0.373], ["Ba", "4e", 0.1079, 0.6321, 0.6569], ["Ba", "4e", 0.2641, 0.0833, 0.0614], ["Ba", "4e", 0.2703, 0.0135, 0.5505], ["Ba", "4e", 0.368, 0.6374, 0.4052], ["Ba", "4e", 0.4853, 0.6674, 0.971], ["Sb", "4e", 0.2609, 0.2524, 0.2397], ["B", "4e", 0.0572, 0.0061, 0.77], ["B", "4e", 0.2356, 0.7201, 0.0276], ["B", "4e", 0.4709, 0.5319, 0.7334], ["S", "4e", 0.0789, 0.0192, 0.2386], ["S", "4e", 0.0938, 0.0864, 0.7122], ["S", "4e", 0.1125, 0.2059, 0.0353], ["S", "4e", 0.1319, 0.738, 0.3899], ["S", "4e", 0.1663, 0.548, 0.3486], ["S", "4e", 0.2286, 0.6336, 0.0319], ["S", "4e", 0.2636, 0.1554, 0.4242], ["S", "4e", 0.3351, 0.5572, 0.7305], ["S", "4e", 0.3451, 0.7396, 0.662], ["S", "4e", 0.4092, 0.2066, 0.125], ["S", "4e", 0.4338, 0.4104, 0.3171], ["S", "4e", 0.4945, 0.5495, 0.2023]], "relaxed_in": "revPBE+D3", "starting_structure": "a measured one from the Crystallography Open Database", "before_relaxation": {"space_group": "P2_1/c", "cell": {"a": 12.925, "b": 21.139, "c": 8.419, "beta": 101.74}, "sites": [["Ba", "4e", 0.0126, 0.159, 0.3737], ["Ba", "4e", 0.1091, 0.6313, 0.6559], ["Ba", "4e", 0.2638, 0.0829, 0.0563], ["Ba", "4e", 0.2687, 0.0124, 0.5466], ["Ba", "4e", 0.3694, 0.6373, 0.403], ["Ba", "4e", 0.4865, 0.667, 0.9672], ["Sb", "4e", 0.2602, 0.2471, 0.2368], ["B", "4e", 0.0562, 0.0051, 0.7679], ["B", "4e", 0.2359, 0.7206, 0.0245], ["B", "4e", 0.4715, 0.5309, 0.734], ["S", "4e", 0.0785, 0.0196, 0.2357], ["S", "4e", 0.0914, 0.0843, 0.7092], ["S", "4e", 0.1116, 0.2049, 0.0375], ["S", "4e", 0.1332, 0.7378, 0.3924], ["S", "4e", 0.1647, 0.5492, 0.3426], ["S", "4e", 0.2311, 0.6351, 0.0287], ["S", "4e", 0.2633, 0.1532, 0.4149], ["S", "4e", 0.3364, 0.5559, 0.7263], ["S", "4e", 0.3461, 0.7396, 0.6566], ["S", "4e", 0.4083, 0.2063, 0.1268], ["S", "4e", 0.4335, 0.4127, 0.3144], ["S", "4e", 0.4939, 0.5497, 0.2012]]}}, "values": {"volume_Å3_per_atom": 24.75, "density_g_per_cm3": 4.16, "formation_energy_eV_per_atom": -1.509, "band_gap_eV": 2.52, "least_direct_gap_eV": 2.54, "magnetic_order": "none"}, "measured": ["The calculation began from the structure of COD 4342932 (Li et al., Inorganic Chemistry, 2015, doi:10.1021/acs.inorgchem.5b00189)."], "notes_on_the_results": {"notes": ["Relaxed Ba₆SbB₃S₁₂: space group P2_1/c, 88 atoms in the primitive cell, 24.75 Å³ per atom, 4.16 g/cm³", "Neighbours: Ba1 has 9 S at 3.06 to 3.66 Å. Ba2 has 9 S (8 at 3.14 to 3.34 and 1 at 3.78 Å) [1 more S at 4.35 Å]. Ba3 and Ba6 have 9 S at 3.11 to 3.50 Å. Ba4 has 8 S at 3.13 to 3.29 Å [1 more S at 4.07 Å]. Ba5 has 9 S (8 at 3.07 to 3.27 and 1 at 3.67 Å). Sb has 4 S (2 at 2.48, 1 at 2.54 and 1 at 3.25 Å) [SbS₃ trigonal pyramid; 2 more S at 3.48 to 3.49 Å]. B1, B2 and B3 have 3 S at 1.80 to 1.83 Å. S1, S2, S11 and S12 have 1 B at 1.81 to 1.83 Å and 4 Ba at 3.11 to 3.39 Å. S3 and S10 have 1 Sb at 2.48 Å and 4 Ba at 3.14 to 3.45 Å. S4, S5, S6 and S8 have 1 B at 1.80 to 1.82 Å and 5 Ba at 3.06 to 3.67 Å. S7 has 2 Sb at 2.54 and 3.25 Å and 4 Ba at 3.15 to 3.36 Å. S9 has 1 B at 1.82 Å and 5 Ba (4 at 3.07 to 3.26 and 1 at 3.78 Å). The shortest Ba–B distance is 3.44 Å and Ba–Sb 3.84 Å.", "Formation energy: −1.509 eV per atom, from bcc Ba (space group Im-3m), rhombohedral Sb (space group R-3m), α-rhombohedral B (space group R-3m) and orthorhombic S₈ (space group Fddd).", "Magnetism: no moments survive from a start with parallel spins.", "Band gap (revPBE+D3): 2.52 eV, indirect, from a point near k = (0.28, 0.08, −0.44) to the zone-boundary point k = (0.5, 0, 0). The least direct gap is 2.54 eV, at a point near k = (0.16, 0.01, −0.14). Here k is in the reciprocal axes of the conventional cell."]}, "run_times": {"this_calculation": ["The learned potential PET-MAD, first guess at the structure, which DFT may not use (88 atoms): 20 s on 4 vCPUs (AMD EPYC).", "revPBE+D3 single point, 2 runs (88 atoms): 38 s (6 k-points, spin-polarised) and 44 s (24 k-points) on 16 vCPUs (AMD EPYC).", "revPBE+D3 relaxation (88 atoms, 6 k-points, 8 steps): 41 s on 16 vCPUs (AMD EPYC).", "revPBE+D3 single point with band energies, 3 runs (88 atoms, 6 k-points): from 67 s (bands at 27 k-points) to 1.9 min (bands at 35 k-points) on 16 vCPUs, summing to 4.8 min.", "s-dftd3, D3 dispersion energies at several volumes (88 atoms): 1 s on 4 vCPUs (AMD EPYC).", "Together these used 1.9 vCPU-hours."]}}